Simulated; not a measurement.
{"formula": "Cs2SeCl4", "space_group": "I4/mmm", "property": "orbital make-up of the electronic states", "method": {"name": "r²SCAN+rVV10, with Löwdin's projections of the states", "program": "our DFT code", "known_error": "In our tests on 61 crystals, our DFT code and VASP agreed within 0.05 eV on a centre and 1 point on a share nine times in ten, but another choice of orbitals often changes a share by 10 to 60% of itself, and typically moves a centre by 0.1 eV, or by 0.3 for an early metal's d and 0.7 for a metal's p."}, "notes": ["Our DFT code projects the states on free atoms' orbitals, made orthogonal by Löwdin's method, and our own script averages over energy, so counts and shares are approximate.", "A shell's centre is the mean energy of the middle 80% of its filled states, over all its element's atoms, and its marks are the means around their 10% and 90% points. Its count includes its share of the bonds, so a formally empty shell has one too.", "Energies are from the valence-band top, and states are counted down to −17 eV. A shell may have gaps between its marks, so its centre is a mean and needn't be a level. Weight in a distant band can pull a mark far out, and the centre too.", "The shares of the highest filled and the lowest empty state are means over any states that are degenerate with them. Those within 0.3 eV can differ, since a flatter band nearby can outweigh that state.", "The rest of the states lies in shells that aren't named, such as most elements' outer s, or in no orbital, as between the atoms. Most metals' empty p shells aren't projected on, so their neighbours' counts and shares take in part of that weight.", "The empty d shell of Cs isn't projected on, so the other atoms' shares take in part of that weight.", "These states are calculated without spin–orbit coupling, which would split Cs 5p and Se 4p.", "The remaining notes are on the crystal's structure and ground state.", "The gap of a halide in r²SCAN+rVV10 is typically 25 to 35% too narrow, by our tests."], "structure": {"cell": {"a": 7.38, "c": 9.34}, "sites": [["Cs", "4d", 0, 0.5, 0.25], ["Se", "2a", 0, 0, 0], ["Cl", "8h", 0.2362, 0.2362, 0]], "relaxed_in": "r²SCAN+rVV10", "starting_structure": "a calculated one from the Alexandria database"}, "values": {"filled_shells": {"Cs 5p": {"electrons_per_atom": 6.0, "centre_eV": -7.05, "lower_mark_eV": -7.2, "upper_mark_eV": -6.7}, "Se 4p": {"electrons_per_atom": 3.7, "centre_eV": null, "lower_mark_eV": null, "upper_mark_eV": 0.0}, "Cl 3p": {"electrons_per_atom": 5.5, "centre_eV": -2.3, "lower_mark_eV": -4.4, "upper_mark_eV": -1.4}}, "shares_within_0.3_eV_of_the_valence_band_top_percent": {"Se 4p": 66, "Cl 3p": 33, "the rest": 1}, "shares_within_0.3_eV_of_the_conduction_band_bottom_percent": {"Se 4p": 52, "Cl 3p": 36, "the rest": 12}, "shares_of_the_highest_filled_state_percent": {"Se 4p": 65, "Cl 3p": 34, "the rest": 1}, "shares_of_the_lowest_empty_state_percent": {"Se 4p": 52, "Cl 3p": 34, "the rest": 15}}, "ground_state": {"method": "r²SCAN+rVV10", "program": "our DFT code", "energy_above_hull_meV_per_atom": 58, "magnetic_order": "none"}, "notes_on_the_results": {"notes": ["Part of Se 4p lies far down, among the s bands, which pull its lower mark down to −7.9 eV, and can pull its centre too, which comes out at −2.82 eV, so neither is given as a value.", "The highest energy at which Cs 5p holds most of the states is −6.80 eV, and the next band begins 1.90 eV above that."]}, "run_times": {"this_property": ["Our DFT code, r²SCAN+rVV10 single point with density of states (7 atoms, 5×5×5 k-mesh, 11×11×11 k-mesh for the density of states): 20 s on 16 vCPUs (Intel Xeon)."]}}